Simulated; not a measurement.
{"formula": "Y3CBr5", "space_group": "P-1", "property": "electric field gradients and quadrupole couplings", "method": {"name": "r²SCAN+rVV10", "program": "dft", "known_error": "In our tests on 74 crystals, 83 quadrupole couplings of various elements lay typically 10% from the measured ones, and within 25% four times in five, though small ones can be far off."}, "notes": ["The gradients are for atoms at rest. Vzz is the tensor's principal value of largest size. A coupling is the size of eQVzz/h, for the isotope's tabulated quadrupole moment Q (Stone, IAEA, INDC(NDS)-0833, 2021). A site's number counts its element's sites in the structure's order."], "caution": "Some of these results are doubtful; see the notes after them.", "structure": {"cell": {"a": 7.234, "b": 8.683, "c": 8.786, "alpha": 107.65, "beta": 96.97, "gamma": 105.23}, "sites": [["Y", "2i", 0.025, 0.2201, 0.4177], ["Y", "2i", 0.1094, 0.5414, 0.2678], ["Y", "2i", 0.3948, 0.6505, 0.6974], ["C", "2i", 0.0978, 0.5337, 0.5463], ["Br", "2i", 0.0926, 0.8736, 0.319], ["Br", "2i", 0.1805, 0.2262, 0.137], ["Br", "2i", 0.2594, 0.5864, 0.9688], ["Br", "2i", 0.3553, 0.9722, 0.7818], ["Br", "2i", 0.4551, 0.3116, 0.5909]], "relaxed_in": "r²SCAN+rVV10", "starting_structure": "a guess, made by putting other elements into another crystal's structure, and relaxing or resizing it with learned potentials"}, "values": {"sites": {"Y1": {"Vzz_1e21_V_per_m2": 6.03, "asymmetry": 0.77}, "Y2": {"Vzz_1e21_V_per_m2": 6.38, "asymmetry": 0.94}, "Y3": {"Vzz_1e21_V_per_m2": -11.7, "asymmetry": 0.31}, "C": {"Vzz_1e21_V_per_m2": -1.88, "asymmetry": 0.02}, "Br1": {"Vzz_1e21_V_per_m2": 11.3, "asymmetry": 0.93, "Vzz_axis": "towards a neighbouring Y", "isotope": "79Br", "quadrupole_coupling_size_MHz": 84.3, "highest_NQR_line_MHz": 47.8}, "Br2": {"Vzz_1e21_V_per_m2": -3.65, "asymmetry": 0.83, "Vzz_axis": "at 51° to its shortest bond (to Y)", "isotope": "79Br", "quadrupole_coupling_size_MHz": 27.3, "highest_NQR_line_MHz": 15.1}, "Br3": {"Vzz_1e21_V_per_m2": -13.0, "asymmetry": 0.69, "Vzz_axis": "at 86° to its shortest bond (to Y)", "isotope": "79Br", "quadrupole_coupling_size_MHz": 97.0, "highest_NQR_line_MHz": 52.3}, "Br4": {"Vzz_1e21_V_per_m2": -7.78, "asymmetry": 0.18, "Vzz_axis": "at 87° to its shortest bond (to Y)", "isotope": "79Br", "quadrupole_coupling_size_MHz": 58.1, "highest_NQR_line_MHz": 29.2}, "Br5": {"Vzz_1e21_V_per_m2": 6.24, "asymmetry": 0.43, "Vzz_axis": "towards a neighbouring Y", "isotope": "79Br", "quadrupole_coupling_size_MHz": 46.6, "highest_NQR_line_MHz": 24.0}}}, "ground_state": {"method": "r²SCAN+rVV10", "program": "dft", "energy_above_hull_meV_per_atom": 0, "magnetic_order": "none"}, "notes_on_the_results": {"notes": ["By Löwdin's projections, Br1's p orbital along the axis of Vzz holds 1.73 electrons, and the two across it 1.83 each on average; Br3's p orbital along the axis of Vzz holds 1.88 electrons, and the two across it 1.77 each on average; Br4's p orbital along the axis of Vzz holds 1.86 electrons, and the two across it 1.77 each on average. These counts move charge from anions to cations, so they compare only between sites with like neighbours, and to about 0.03 electron. In our tests an imbalance of under 0.2 electron followed the gradient poorly.", "Where the asymmetry is near 1, Vzz's sign and axis say little.", "The remaining notes are on the crystal's structure and ground state.", "At its size, the gap in r²SCAN+rVV10 is typically 20 to 40% too narrow, by our tests, and can be under half the real one."]}, "run_times": {"this_property": ["r²SCAN+rVV10 single point with electric field gradients (18 atoms, 96 k-points): 21 s on 16 vCPUs (Intel Xeon).", "r²SCAN+rVV10 single point (18 atoms, 96 k-points): 23 s on 16 vCPUs (Intel Xeon).", "Together these used 12 vCPU-minutes."]}}